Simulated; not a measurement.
{"formula": "Sr3Zn4", "space_group": "Cmcm", "property": "plasma frequency and Fermi velocity", "method": {"name": "r²SCAN", "program": "The DFT code and BoltzTraP2 26.3.1", "known_error": "In our tests on 28 metals, its plasma frequencies missed the measured ones by 13% in the median and were mostly too high, most of all in the magnets Fe and FeSn, at 1.7 and 2.6 times the measured."}, "notes": ["BoltzTraP2 interpolated the bands from 700 irreducible k-points. The sums over the Fermi surface are at 300 K, without spin–orbit coupling. The plasma frequency is Drude's, unscreened. All electrons are taken to have one mean free path λ, which isn't calculated. Correlations that make electrons heavier are left out."], "caution": "The crystal's structure or ground state is in some doubt; see the notes after the results.", "values": {"plasma_frequency_eV": 2.89, "rms_fermi_velocity_1e5_m_per_s": 3.54, "resistivity_times_mean_free_path_1e-16_ohm_m2": 24.2, "lowest_plasma_frequency_eV": 1.57, "highest_plasma_frequency_eV": 3.6, "resistivity_times_mean_free_path_along_best_axis_1e-16_ohm_m2": 15.6, "resistivity_times_mean_free_path_along_worst_axis_1e-16_ohm_m2": 61.7}, "structure": {"cell": {"a": 4.577, "b": 11.466, "c": 14.569}, "sites": [["Sr", "4c", 0, 0.0254, 0.25], ["Sr", "8f", 0, 0.263, 0.6045], ["Zn", "4a", 0, 0, 0], ["Zn", "4c", 0, 0.3314, 0.25], ["Zn", "8f", 0, 0.449, 0.0814]], "relaxed_in": "r²SCAN", "starting_structure": "a calculated one from the Alexandria database"}, "ground_state": {"method": "r²SCAN", "program": "dft", "energy_above_hull_meV_per_atom": 18, "magnetic_order": "none"}, "notes_on_the_results": {"notes": ["The plasma frequency is 3.60 eV along a, 3.10 along c and 1.57 along b, with a root mean square of 2.89. On their own k-mesh, these sums have 0.70 states per eV and atom at the Fermi level.", "The resistivity times λ is 15.6 × 10⁻¹⁶ Ω m² along a, 23.0 along c and 61.7 along b, with a harmonic mean of 24.2.", "The remaining notes are on the crystal's structure and ground state.", "Another structure of this formula, one built by analogy with a form of Sr₃Ga₄, in space group Immm, lies 13 meV per atom below the crystal."]}, "run_times": {"this_property": ["r²SCAN single point with band energies, 7 runs (14 atoms, 180 k-points): from 11 s (bands at 50 k-points) to 48 s (bands at 320 k-points) on 16 vCPUs, summing to 3.8 min.", "BoltzTraP2, band interpolation and Boltzmann transport, 4 runs (14 atoms, 8 bands): from 2 s (50 irreducible k-points) to 5 s (700 irreducible k-points) on 4 vCPUs (AMD EPYC), summing to 15 s.", "Together these used 62 vCPU-minutes."]}}